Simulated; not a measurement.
{"formula": "Sr2Ta2O7", "space_group": "Cmc2_1", "property": "vacancy", "of": {"defect": "Ta vacancy", "site": ["Ta", "4a", 0, 0.3402, 0.4919], "charge": 0}, "method": {"name": "r²SCAN supercell, relaxed in a fixed cell", "program": "dft", "known_error": "In 25 pure metals the vacancy's energy was 0.3 eV from the measured one on average and up to 1.1 eV off, and five vacancies other than O's in compounds with a gap were 0.2 to 1.1 eV too low; no alloy or metallic compound was checked, and of magnetic compounds only two oxides, whose O vacancies were 0.3 and 0.9 eV too high."}, "notes": ["It is in a supercell of 132 atoms that repeats every 11.4 Å.", "In the compound the chemical potential of Ta is at most its element's, and wherever it is lower, the vacancy costs less by as much.", "Only the neutral defect was calculated, though in a crystal with a gap a charged one may cost less.", "An element's sites are numbered in the order in which the structure lists them.", "The values leave out spin–orbit coupling.", "The remaining notes are on the crystal's structure and ground state.", "In a wide-gap oxide of Ti, V, Nb, Ta, Mo or W, the gap in r²SCAN is typically 0 to 15% below the measured edge of absorption, by our tests."], "caution": "Some of these results are doubtful; see the notes after them.", "values": {"formation_energy_with_its_atom_put_in_its_element_eV": 14.68, "the_same_with_no_atom_moved_eV": 20.19, "element_as": "bcc Ta (space group Im-3m)", "change_of_net_moment_muB": 1.0}, "structure": {"cell": {"a": 3.959, "b": 27.291, "c": 5.7}, "sites": [["Sr", "4a", 0, 0.0533, 0], ["Sr", "4a", 0, 0.2133, 0.4838], ["Ta", "4a", 0, 0.3402, 0.4919], ["Ta", "4a", 0, 0.4449, 0.9975], ["O", "4a", 0, 0.0471, 0.501], ["O", "4a", 0, 0.1494, 0.998], ["O", "4a", 0, 0.292, 0.7234], ["O", "4a", 0, 0.2954, 0.2471], ["O", "4a", 0, 0.3985, 0.7513], ["O", "4a", 0, 0.403, 0.2668], ["O", "4a", 0, 0.4979, 0.7413]], "relaxed_in": "r²SCAN", "starting_structure": "a calculated one from the Materials Project"}, "ground_state": {"method": "r²SCAN", "program": "dft", "energy_above_hull_meV_per_atom": 0, "magnetic_order": "none"}, "notes_on_the_results": {"notes": ["Of the sites that DFT relaxed, the cheapest is Ta1.", "Relaxing moves the nearest atoms: 6 O by between 0.50 Å inwards and 0.11 Å outwards. That counts only the distance from the site, and the whole move is up to 1.58 Å. The distances that shorten by 0.4 Å or more, to under 3.6 Å, are 1 O–O from 2.72 to 1.30 Å, 1 O–O from 2.87 to 1.41 Å, 3 O–Sr from 3.27 to 2.82 Å, 2 O–Sr from 3.87 to 2.94 Å, 1 O–Sr from 4.65 to 3.25 Å, 2 O–Sr from 4.07 to 3.42 Å and 8 more, which may include new bonds. One further Sr atom moves by 1.0 Å.", "The crystal's gap in r²SCAN is 3.50 eV, and the vacancy leaves 1.0 empty states in it, about 1.5 eV above the valence band.", "Many real oxides, nitrides and halides trap a hole on one or two anions beside a cation's vacancy, and a functional without exact exchange tends to spread it. So such a vacancy's empty levels may lie much deeper in the gap, and nothing here shows that it is a shallow acceptor.", "A learned potential (PET-OMat) gave DFT its first guess. It also pushed the atoms around this vacancy to look for other minima, and the lowest that it reached in that way led DFT to the form that counts. Such a search can miss a still lower one. Six further starting structures for DFT, on one of the sites, had a new bond or two between the vacancy's anions. Those gave no clearly lower form. Also relaxed: Ta1 from its first guess, 0.73 eV higher (its largest move is O's 1.35 Å and its shortest new contact is O–O at 1.20 Å); Ta1 from a starting structure with bonded anions, 1.25 eV higher (its largest move is O's 1.98 Å, its shortest new contact is O–O at 1.33 Å and its highest filled level lies about 1.3 eV above the valence band); Ta1 from a starting structure with bonded anions, 1.45 eV higher (its largest move is O's 2.70 Å, its shortest new contact is O–O at 1.32 Å and its highest filled level lies about 1.4 eV above the valence band); Ta1 from a starting structure with bonded anions, 1.55 eV higher. A further site was relaxed only with that potential, which puts Ta2 higher, though it can misrank them."]}, "run_times": {"this_property": ["The learned potential PET-OMat, relaxations of a supercell with a vacancy (131 atoms, 2 defect positions): 7.0 min on 16 vCPUs (AMD EPYC).", "r²SCAN relaxation in a fixed cell, 19 runs (6 k-points): from 2.0 min (132 atoms, 8 steps) to 12 min (131 atoms, 25 steps) on 16 vCPUs, summing to 1.7 h.", "r²SCAN single point, 20 runs (131 atoms, spin-polarised): from 99 s (6 k-points) to 4.0 min (15 k-points) on 16 vCPUs (AMD EPYC), summing to 49 min.", "r²SCAN single point, 2 runs (22 atoms): 28 s (36 k-points) and 41 s (90 k-points) on 4 vCPUs (AMD EPYC).", "Together these used 43 vCPU-hours.", "Its runs, timed or not, include those on the perfect crystal, but not any shared ones behind its element's energy."]}}